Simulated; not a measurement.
{"formula": "Y4ScRu5", "space_group": "P4/mmm", "property": "vacancy", "of": {"defect": "Sc vacancy", "ends_as": "Ru on Sc's site beside a vacancy of Ru", "charge": 0}, "method": {"name": "r²SCAN supercell, relaxed in a fixed cell", "program": "dft", "known_error": "In 25 pure metals the vacancy's energy was 0.3 eV from the measured one on average and up to 1.1 eV off; no alloy or metallic compound was checked, and of magnetic compounds only two oxides, whose O vacancies were 0.3 and 0.9 eV too high."}, "notes": ["It is in a supercell of 80 atoms that repeats every 9.5 Å.", "In the compound the chemical potential of Sc is at most its element's, and wherever it is lower, the vacancy costs less by as much."], "values": {"formation_energy_with_its_atom_put_in_its_element_eV": 2.55, "the_same_with_no_atom_moved_eV": 5.63, "element_as": "hcp Sc (space group P6_3/mmc, ferromagnetic in r²SCAN, unlike the real metal; the moments lower that metal by about 40 meV per Sc atom)", "change_of_net_moment_muB": 0.0}, "structure": {"cell": {"a": 3.35, "c": 16.801}, "sites": [["Y", "2g", 0, 0, 0.1944], ["Y", "2g", 0, 0, 0.3981], ["Sc", "1a", 0, 0, 0], ["Ru", "1d", 0.5, 0.5, 0.5], ["Ru", "2h", 0.5, 0.5, 0.091], ["Ru", "2h", 0.5, 0.5, 0.2961]], "relaxed_in": "r²SCAN", "starting_structure": "a calculated one from the Alexandria database"}, "ground_state": {"method": "r²SCAN", "program": "dft", "energy_above_hull_meV_per_atom": 46, "magnetic_order": "none"}, "notes_on_the_results": {"notes": ["Relaxing moves the nearest atoms: 8 Ru by 0.06 to 2.81 Å inwards; 2 Y by 0.03 Å inwards on average; 4 Sc by 0.02 Å outwards on average. One Ru atom moves into the empty site and leaves its own, so the defect is an antisite beside a vacancy of Ru. The distances that shorten by 0.4 Å or more, to under 3.6 Å, are 1 Ru–Ru from 3.06 to 2.59 Å, 2 Ru–Ru from 3.35 to 2.60 Å, 1 Ru–Ru from 5.64 to 2.62 Å, 1 Ru–Ru from 4.74 to 2.75 Å, 2 Ru–Ru from 4.54 to 2.76 Å, 1 Ru–Y from 5.35 to 3.27 Å and 2 more, which may include new bonds.", "A learned potential (PET-OMat) gave DFT its first guess. It also pushed the atoms around this vacancy to look for other minima, and the lowest that it reached in that way led DFT to the form that counts. Such a search can miss a still lower one. Also relaxed: the same site from the undistorted crystal, 2.11 eV higher (its largest move is Ru's 0.46 Å and its shortest new contact is Ru–Ru at 2.32 Å). That comparison is only on the relaxation's coarser k-points."]}, "run_times": {"this_property": ["The learned potential PET-OMat, relaxations of a supercell with a vacancy (79 atoms, 1 defect position): 35 s on 16 vCPUs (Intel Xeon).", "r²SCAN relaxation in a fixed cell, 3 runs (18 k-points): from 42 s (79 atoms, 9 steps) to 3.3 min (79 atoms, 7 steps) on 16 vCPUs, summing to 6.2 min.", "r²SCAN single point, 6 runs (79 atoms): from 37 s (18 k-points) to 8.5 min (18 k-points, spin-polarised) on 16 vCPUs (Intel Xeon), summing to 26 min.", "r²SCAN single point, 2 runs (10 atoms): 13 s (144 k-points) and 28 s (800 k-points) on 4 vCPUs (Intel Xeon).", "Together these used 8.8 vCPU-hours.", "Its runs, timed or not, include those on the perfect crystal, but not any shared ones behind its element's energy."]}}